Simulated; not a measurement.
{"formula": "TaNiB2", "space_group": "Pnma", "property": "optical response and colour of a metal", "method": {"name": "r²SCAN", "program": "dft", "known_error": "In our tests on 21 metals, its reflectance near 633 nm missed the measured one by 4 percentage points in the median, but by 19 to 28 in copper, TiN and AuAl₂, and in an earlier test by 38 in VN."}, "notes": ["The spectrum is that of independent particles, without local fields or spin–orbit coupling. The free electrons' damping isn't calculated, but taken as 0.1 eV. The transitions between bands are smeared by 0.1 eV, and their lifetimes, which would smooth peaks and dips, are left out.", "A reflectance is a flat surface's at normal incidence, and the colour is that of its mirror reflection in daylight. They and ε are means over polarisations. The film is free-standing and has that mean ε, and the sunlight is AM1.5G. The sphere is far smaller than the wavelength, and a value for a range is a mean over photon energy.", "The lowest plasmon is taken as the first energy at which ε₁ rises through zero with an ε₂ under 2, or under 5 if that zero is sharp. The strongest peak of energy loss can lie far higher. Over 8 eV ε₁ often grazes zero, so the plasmon can be many eV wide, and another zero could have counted. Its energy hasn't been tested against measurement."], "values": {"unscreened_plasma_energy_of_free_electrons_eV": 3.11, "least_unscreened_plasma_energy_over_polarisations_eV": 1.97, "polarisation_of_plasmon_and_onset": "along a", "lowest_plasmon_eV": 23.74, "interband_onset_eV": null, "reflectance_percent": {"450 nm": 48, "550 nm": 52, "633 nm": 54, "650 nm": 55}, "permittivity_at_633_nm": {"ε1": 2.0, "ε2": 21}, "interband_ε2": {"0.5 eV": 58, "0.75 eV": 58, "1 eV": 37, "1.25 eV": 31, "1.5 eV": 24, "2 eV": 21, "3 eV": 13, "5 eV": 10}, "colour_CIELAB": {"L*": 77, "a*": 0, "b*": 4, "C*": 4}, "sunlight_absorbed_by_an_opaque_piece_percent": 44, "daylight_through_a_10_nm_film_percent": 23, "width_of_hyperbolic_range_eV": 0.0, "absorption_of_a_small_sphere_in_water_um2_per_um3": {"400 to 700 nm": 14, "700 to 1350 nm": 4.5}, "mean_interband_ε2_from_800_to_2500_nm": 41}, "structure": {"cell": {"a": 5.992, "b": 3.108, "c": 8.132}, "sites": [["Ta", "4c", 0.133, 0.25, 0.1327], ["Ni", "4c", 0.0005, 0.25, 0.6159], ["B", "4c", 0.1715, 0.25, 0.8318], ["B", "4c", 0.241, 0.25, 0.4243]], "relaxed_in": "r²SCAN", "starting_structure": "a measured one from the Crystallography Open Database"}, "ground_state": {"method": "r²SCAN", "program": "dft", "energy_above_hull_meV_per_atom": 0, "magnetic_order": "none"}, "notes_on_the_results": {"notes": ["The free electrons' plasma energy is 3.11 eV (3.9 along a, 3.1 along b and 2.0 along c). The plasmon is given for light polarised along a, where the crystal conducts best. That polarisation's ε₁ first rises through zero at 0.51 eV, but with an ε₂ of 73 that is too damped to count as a plasmon. The lowest zero that is sharp, or has little loss, is the plasmon at 23.74 eV.", "Up to 8 eV, the mean ε₂ of the transitions between bands has a local peak of 64 at 0.6 eV. For light polarised along a, the ε₂ of the transitions between bands is already over 1 at 0.3 eV, the lowest energy that is looked at, so no onset is given. A clear window, in which it stays under 1 just above the plasmon, is looked for only where the plasmon lies under 5 eV.", "At 633 nm, by axis, ε is −5.8 + 24i along a, 1.7 + 20i along b and 10 + 21i along c. Depending on the polarisation, it reflects 61% along a, 52% along b and 50% along c, a contrast of 11 points.", "The absorption of a small sphere of it in water has no strong, clear peak between 0.5 and 5 eV, but rises to 43 μm² per μm³ by 5 eV. The sphere's plasmon needs ε₁ near −3.5 and a small ε₂.", "From 0.59 eV to 2.84 eV, ε₁ is negative for one polarisation and positive for another, and that is the widest of several such stretches. But to count as hyperbolic it has to be larger in size than ε₂ in both, and no such range is 0.05 eV wide. Within that stretch it comes nearest at 1.32 eV, where ε is −1.3 + 35i along a, −8.8 + 30i along b and 11 + 19i along c."]}, "run_times": {"this_property": ["r²SCAN single point with independent-particle optics (16 atoms, 400 k-points, 93 empty bands): 57 min on 4 vCPUs (AMD EPYC)."]}}